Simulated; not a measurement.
{"formula": "Ta2NbSi6", "space_group": "C222", "property": "plasma frequency and Fermi velocity", "method": {"name": "r²SCAN", "program": "The DFT code and BoltzTraP2 26.3.1", "known_error": "In our tests on 28 metals, its plasma frequencies missed the measured ones by 13% in the median and were mostly too high, most of all in the magnets Fe and FeSn, at 1.7 and 2.6 times the measured."}, "notes": ["BoltzTraP2 interpolated the bands from 285 irreducible k-points. The sums over the Fermi surface are at 300 K, without spin–orbit coupling. The plasma frequency is Drude's, unscreened. All electrons are taken to have one mean free path λ, which isn't calculated. Correlations that make electrons heavier are left out."], "values": {"plasma_frequency_eV": 3.58, "rms_fermi_velocity_1e5_m_per_s": 4.74, "resistivity_times_mean_free_path_1e-16_ohm_m2": 19.9, "lowest_plasma_frequency_eV": 3.16, "highest_plasma_frequency_eV": 4.17, "resistivity_times_mean_free_path_along_best_axis_1e-16_ohm_m2": 19.1, "resistivity_times_mean_free_path_along_worst_axis_1e-16_ohm_m2": 20.6}, "structure": {"cell": {"a": 4.782, "b": 8.284, "c": 6.568}, "sites": [["Ta", "4k", 0.25, 0.25, 0.6655], ["Nb", "2a", 0, 0, 0], ["Si", "4g", 0, 0.3414, 0], ["Si", "8l", 0.238, 0.4212, 0.333]], "relaxed_in": "r²SCAN", "starting_structure": "a calculated one from the Alexandria database"}, "ground_state": {"method": "r²SCAN", "program": "dft", "energy_above_hull_meV_per_atom": 0, "magnetic_order": "none"}, "notes_on_the_results": {"notes": ["The plasma frequency is 4.17 eV along c, 3.33 along a and 3.16 along b, with a root mean square of 3.58. On their own k-mesh, these sums have 0.32 states per eV and atom at the Fermi level.", "The resistivity times λ is 19.1 × 10⁻¹⁶ Ω m² along a, 19.9 along c and 20.6 along b, with a harmonic mean of 19.9."]}, "run_times": {"this_property": ["r²SCAN single point with band energies (9 atoms, 320 k-points, bands at 111 k-points): 26 s on 4 vCPUs (AMD EPYC).", "r²SCAN single point with band energies, 2 runs (9 atoms, 320 k-points): 11 s (bands at 285 k-points) and 13 s (bands at 320 k-points) on 16 vCPUs (AMD EPYC).", "BoltzTraP2, band interpolation and Boltzmann transport, 2 runs (9 atoms, 3 bands): 9 s (111 irreducible k-points) and 9 s (285 irreducible k-points) on 4 vCPUs (AMD EPYC).", "Together these used 9.3 vCPU-minutes."]}}